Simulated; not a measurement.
{"formula": "V3W", "space_group": "Immm", "property": "plasma frequency and Fermi velocity", "method": {"name": "r²SCAN", "program": "The DFT code and BoltzTraP2 26.3.1", "known_error": "In our tests on 28 metals, its plasma frequencies missed the measured ones by 13% in the median and were mostly too high, most of all in the magnets Fe and FeSn, at 1.7 and 2.6 times the measured."}, "notes": ["BoltzTraP2 interpolated the bands from 4063 irreducible k-points. The sums over the Fermi surface are at 300 K, without spin–orbit coupling. The plasma frequency is Drude's, unscreened. All electrons are taken to have one mean free path λ, which isn't calculated. Correlations that make electrons heavier are left out."], "values": {"plasma_frequency_eV": 6.46, "rms_fermi_velocity_1e5_m_per_s": 4.16, "resistivity_times_mean_free_path_1e-16_ohm_m2": 5.36, "lowest_plasma_frequency_eV": 5.47, "highest_plasma_frequency_eV": 7.34, "resistivity_times_mean_free_path_along_best_axis_1e-16_ohm_m2": 4.12, "resistivity_times_mean_free_path_along_worst_axis_1e-16_ohm_m2": 7.07}, "structure": {"cell": {"a": 3.038, "b": 4.304, "c": 8.511}, "sites": [["V", "2a", 0, 0, 0], ["V", "4j", 0.5, 0, 0.2517], ["W", "2c", 0.5, 0.5, 0]], "relaxed_in": "r²SCAN", "starting_structure": "a calculated one, made by putting other elements into a structure from the Materials Project or the Crystallography Open Database and relaxing it with the learned potential PET-OMat"}, "ground_state": {"method": "r²SCAN", "program": "dft", "energy_above_hull_meV_per_atom": 4, "magnetic_order": "none"}, "notes_on_the_results": {"notes": ["The plasma frequency is 7.34 eV along a, 6.44 along b and 5.47 along c, with a root mean square of 6.46.", "The resistivity times λ is 4.12 × 10⁻¹⁶ Ω m² along a, 5.67 along b and 7.07 along c, with a harmonic mean of 5.36."]}, "run_times": {"this_property": ["r²SCAN single point with band energies, 5 runs (4 atoms, 960 k-points): from 7 s to 18 s (both of those: bands at 320 k-points) on 4 vCPUs, summing to 52 s.", "r²SCAN single point with band energies, 3 runs (4 atoms, 960 k-points): from 8 s (bands at 1,455 k-points) to 9 s (bands at 2,031 k-points) on 16 vCPUs (AMD EPYC), summing to 26 s.", "BoltzTraP2, band interpolation and Boltzmann transport, 3 runs (4 atoms, 7 bands): from 9 s (210 irreducible k-points) to 13 s (1,455 irreducible k-points) on 4 vCPUs (AMD EPYC), summing to 31 s.", "BoltzTraP2, band interpolation and Boltzmann transport (4 atoms, 7 bands, 4,063 irreducible k-points): 66 s on 32 vCPUs (AMD EPYC).", "Together these used 48 vCPU-minutes."]}}